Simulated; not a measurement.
{"property": "how strain changes a hop's barrier", "host": "bixbyite Sc2O3", "formula": "Sc2O3", "defect": "Zn on a site of Sc paired with a vacancy of Sc", "symbol": "Zn_Sc–v_Sc", "method": "Plane-wave PAW DFT, in a supercell of 160 sites with one k-point away from Γ, Gaussian smearing of 0.01 eV and no symmetry, at 0 K and without vibrations, dispersion or spin–orbit coupling. The starts are the lowest form and the highest saddle of the lowest path for long-range travel that a search with elastic bands had found in r²SCAN, without strain and with an older build. That path keeps the vacancy within 4.8 Å of the guest. r²SCAN relaxed the atoms to 0.005 eV/Å without strain, and to 0.01 at each strain of the series. The saddle, to twice those forces, came from a minimum-mode search that tested its curvature and order once but not its ends, and was mostly followed by relaxations across that mode and our own Newton steps along it. HSE06 and PBEsol each moved the atoms again, without strain. Each method has its own lattice and elastic constants, and its cutoff's middle is 570 eV in r²SCAN, 510 eV in HSE06 and 510 eV in PBEsol. Each relaxed cell was searched for lower electronic states. A strained one starts from the unstrained structure and magnetic order, so another form may come lower under strain. Dipoles come from the stress less the perfect supercell's, averaged over the defect's own symmetry. Charged formation energies have Kumagai and Oba's correction, with r²SCAN's static permittivity and its slope in the strain. Their dipoles take the band edge's own slope, in place of the program's estimated offset. A barrier is a plain difference of energies.", "known_error": "This kind missed its check against measurements. The main methods missed five measured migration volumes, all small, by 93% of their mean size on average. Only one was in a host with a gap, germanium, where r²SCAN has the right sign but over twice the size. No saddle's anisotropy was checked. A migration volume can depend on the supercell's size, mostly in oxides and Ge. In r²SCAN a larger supercell changed 13 of 77 migration volumes by over 10% and 0.5 Å³, with a median of 19% among those. Ten of them were among the 32 in oxides, and two among the five in Ge.", "definitions": "Strain and stress are positive in tension. The conventional cell's a lies along x and its b in the plane of x and y, and tensors are listed as xx, yy, zz, yz, xz and xy. The elastic dipole is minus the formation energy's slope in the strain, with the atoms' chemical potentials fixed. The relaxation volume is that energy's slope in the pressure, where 1 Å³ is 6.24 meV/GPa. It's the crystal's change of volume at a fixed number of sites. An atom's listed neighbours are only its nearest, and may leave out bonds that are over about a tenth longer. So these volumes and the series leave out the new site that a vacancy's atom may take elsewhere, which its formation volume and enthalpy would include. A charged defect's values depend on where its electrons go, and have the Fermi level tied to the valence band's top unless they name the conduction band. Where a strain splits either edge, dipoles and slopes take its mean. The barrier is the saddle's energy over the lowest form's, which needn't lie beside it, and leaves out the defect's formation. The migration dipole is the saddle's less the mean over the lowest form's orientations, and a positive migration volume means that pressure raises the barrier. Under biaxial strain the crystal is a film on the named plane with a free face, and under uniaxial stress a bar along the named direction with free sides, both by linear elasticity. Slopes are for the printed orientation under each equivalent plane or direction. The series takes at each sign the one that lowers the energy most, as if the defect could turn, and does so for the form and the saddle separately, so it gives the easiest copy of this hop, which needn't be enough for long-range travel. The barrier's slopes hold only while a strain splits the lowest form's orientations by less than kT.", "notes": ["The guest and the vacancy have formal charges of one sign, so the pair may not stay together.", "Another saddle on the path lay within 0.15 eV of this one, and could become the highest under strain.", "This charge needn't be the stable one at a given Fermi level.", "The series changes the barrier by more than the margin at which the search met another form. No such rival was strained, so at the larger strains this needn't be the barrier to travel.", "In r²SCAN the correction for the charge's images gives +5 Å³ of the relaxation volume of the lowest form, which is less sure for that.", "In r²SCAN the correction for the charge's images gives +5 Å³ of the relaxation volume of the saddle, which is less sure for that."], "host_crystal": {"space_group": "Ia-3", "a_b_c_Å": {"r²SCAN": [9.834, 9.834, 9.834], "HSE06": [9.825, 9.825, 9.825], "PBEsol": [9.788, 9.788, 9.788]}, "volume_per_atom_Å3": {"r²SCAN": 11.89, "HSE06": 11.85, "PBEsol": 11.72}, "bulk_modulus_GPa": {"r²SCAN": 182, "HSE06": 182, "PBEsol": 179}, "elastic_constants_in_r²SCAN_GPa": {"C11": 288, "C12": 129, "C44": 93}, "band_gap_eV": {"r²SCAN": 4.44, "HSE06": 5.71, "PBEsol": 3.86}, "gap_under_pressure_meV_per_GPa": {"r²SCAN": 8.3, "HSE06": 8.1, "PBEsol": 6.1}}, "lowest_form": {"charge": -4, "net_spin_μB": 0, "structure_in_r²SCAN": {"point_group_within_0.1_Å": "1", "in_words": "One Zn has 5 O at 1.94 to 2.25 Å, and lies on a site of Sc, which in the perfect crystal has 6 neighbours at a mean 2.12 Å. A site of Sc, which in the perfect crystal has 6 neighbours at a mean 2.12 Å, is empty, with 6 O at 2.38 to 2.43 Å from its middle. The host's other largest moves are O by 0.32 Å.", "nearest_atoms_Å": ["Zn 1.23 -0.01 1.36", "O 0.36 1.15 0.07", "O 2.32 -0.97 -0.08", "O -0.30 -1.31 2.20", "O 2.81 1.34 2.21", "O 2.43 -1.43 2.64", "O -0.11 1.41 -2.93", "O -2.63 1.57 -0.24", "O 0.17 -1.57 -2.49", "O -2.36 -1.40 0.20", "O -2.81 -1.12 -2.77"]}, "Bader_charges_and_volumes_in_r²SCAN": "Zn +1.36 e and 9.7 Å³; the perfect host's O -1.40 e and 14.1 Å³; the perfect host's Sc +2.10 e and 8.6 Å³", "elastic_dipole_eV": {"r²SCAN": [12.9, 13.6, 13.5, -2.2, 2.7, -2.5], "HSE06": [14.4, 15.1, 15.0, -2.2, 2.7, -2.5], "PBEsol": [12.8, 13.5, 13.4, -2.0, 2.6, -2.3]}, "relaxation_volume_Å3": {"r²SCAN": 11.7, "HSE06": 13.0, "PBEsol": 11.8}, "relaxation_volume_with_the_Fermi_level_at_the_conduction_band_Å3": {"r²SCAN": 6.4, "HSE06": 7.8, "PBEsol": 7.9}}, "saddle": {"charge": -4, "net_spin_μB": 0, "structure_in_r²SCAN": {"point_group_within_0.1_Å": "1", "in_words": "One Zn has 5 O at 1.97 to 2.15 Å, and lies 0.17 Å from a site of Sc, which in the perfect crystal has 6 neighbours at a mean 2.12 Å. One Sc lies between the sites, with 1 O at 1.84 Å, 2 O at 2.01 to 2.07 Å and 1 O at 2.59 Å. A site of Sc, which in the perfect crystal has 6 neighbours at a mean 2.12 Å, is empty, with 6 O at 2.11 to 2.34 Å from its middle. A site of Sc, which in the perfect crystal has 6 neighbours at a mean 2.12 Å, is empty, with 6 O at 2.18 to 2.46 Å from its middle. The host's other largest moves are O by 0.36 Å, O by 0.35 Å, O by 0.31 Å and O by 0.31 Å.", "nearest_atoms_Å": ["Sc -0.95 -0.72 -0.02", "Zn 1.96 1.28 -0.63", "O 0.78 -0.12 0.11", "O -1.51 -0.09 -1.84", "O 0.85 2.08 -2.17", "O -1.88 -2.43 0.70", "O 3.07 0.22 -2.04", "O 0.90 2.79 0.40", "O 3.59 2.41 0.19", "O -1.82 -0.39 2.40", "O 0.92 -2.86 0.34", "O -2.01 2.12 0.16", "O -2.02 -2.89 -2.13", "O 0.89 -2.51 -2.59", "O -1.60 2.53 3.10", "O 1.09 -0.02 2.96", "O 3.36 -0.41 0.75"]}, "Bader_charges_and_volumes_in_r²SCAN": "Zn +1.37 e and 9.6 Å³; Sc +2.02 e and 10.4 Å³", "elastic_dipole_eV": {"r²SCAN": [19.6, 14.5, 9.6, -2.9, 4.7, 3.5], "HSE06": [21.4, 16.4, 11.4, -2.8, 4.9, 3.3], "PBEsol": [19.1, 14.4, 9.6, -2.8, 4.5, 3.3]}, "relaxation_volume_Å3": {"r²SCAN": 12.8, "HSE06": 14.4, "PBEsol": 12.8}, "relaxation_volume_with_the_Fermi_level_at_the_conduction_band_Å3": {"r²SCAN": 7.5, "HSE06": 9.2, "PBEsol": 8.9}}, "hop": {"largest_moves_between_its_ends": "Sc by (-0.7, 1.5, 1.2) Å", "barrier_eV": {"r²SCAN": 2.33, "HSE06": 2.4, "PBEsol": 2.22}, "migration_dipole_eV": {"r²SCAN": [6.3, 1.3, -3.6, -2.9, 4.7, 3.5], "HSE06": [6.7, 1.7, -3.3, -2.8, 4.9, 3.3], "PBEsol": [6.0, 1.3, -3.5, -2.8, 4.5, 3.3]}, "migration_volume_Å3": {"r²SCAN": 1.2, "HSE06": 1.5, "PBEsol": 1.1}, "slopes_of_the_barrier": {"meV_per_%_of_biaxial_strain": {"(0 0 1)": {"r²SCAN": -109, "HSE06": -113, "PBEsol": -105}, "(0 1 0)": {"r²SCAN": -16, "HSE06": -20, "PBEsol": -13}, "(1 0 0)": {"r²SCAN": 80, "HSE06": 75, "PBEsol": 77}}, "meV_per_%_of_strain_under_uniaxial_stress": {"[1 1 0]": {"r²SCAN": -85, "HSE06": -83, "PBEsol": -81}, "[1 -1 0]": {"r²SCAN": 2, "HSE06": -3, "PBEsol": 1}, "[1 0 -1]": {"r²SCAN": 53, "HSE06": 53, "PBEsol": 51}, "[1 0 1]": {"r²SCAN": -65, "HSE06": -68, "PBEsol": -61}, "[0 1 -1]": {"r²SCAN": -5, "HSE06": -7, "PBEsol": -5}, "[0 1 1]": {"r²SCAN": 66, "HSE06": 64, "PBEsol": 64}}}, "classical_rates_with_an_assumed_prefactor_of_1e13_per_s": {"at_400_°C": {"log10_of_hops_per_s": {"r²SCAN": -4.4, "HSE06": -4.9, "PBEsol": -3.6}, "factor_at_1_GPa_of_pressure": {"r²SCAN": 0.88, "HSE06": 0.85, "PBEsol": 0.89}, "range_of_the_methods_in_decades": 1.3}}}, "agreement_of_the_methods": "Each of the defect's volumes and slopes has 3 methods. Of the 12 that aren't close to zero, they agree on every sign, and their range is a median 10% of the largest size.", "series_in_r²SCAN": {"hydrostatic_pressure": {"volume_change_%": [-1.5, 0.0, 1.5], "pressure_GPa": [2.83, 0.0, -2.64], "lowest_form": {"mean_distance_from_Zn_to_its_2_nearest_O_Å": [1.986, 1.995, 2.004], "mean_distance_from_an_empty_site_of_Sc_to_its_neighbours_Å": [2.368, 2.396, 2.423]}, "saddle": {"mean_distance_from_Zn_to_its_5_nearest_O_Å": [2.062, 2.076, 2.091], "mean_distance_from_an_empty_site_of_Sc_to_its_neighbours_less_any_that_has_left_its_site_Å": [2.267, 2.289, 2.31]}, "barrier_eV": [2.346, 2.328, 2.305]}, "biaxial_strain_on_(0 0 1)_unless_another_is_named": {"strain_%": [-2.0, -1.0, 0.0, 1.0, 2.0], "stress_GPa": [-6.42, -3.11, 0.0, 2.92, 5.64], "volume_change_per_unit_strain": 1.1, "lowest_form": {"plane": ["(0 1 0)", "(0 1 0)", null, "(1 0 0)", "(1 0 0)"], "mean_distance_from_Zn_to_its_2_nearest_O_Å": [1.974, 1.985, 1.995, 2.002, 2.009], "mean_distance_from_an_empty_site_of_Sc_to_its_neighbours_Å": [2.359, 2.377, 2.396, 2.418, 2.439]}, "saddle": {"plane": ["(1 0 0)", "(1 0 0)", null, "(0 0 1)", "(0 0 1)"], "mean_distance_from_Zn_to_its_5_nearest_O_Å": [2.05, 2.062, 2.076, 2.087, 2.098], "mean_distance_from_an_empty_site_of_Sc_to_its_neighbours_less_any_that_has_left_its_site_Å": [2.256, 2.272, 2.289, 2.305, 2.322]}, "barrier_eV": [2.151, 2.246, 2.328, 2.214, 2.077]}, "uniaxial_stress_along_[1 1 0]_unless_another_is_named": {"strain_%": [-1.0, 0.0, 1.0], "stress_GPa": [-2.34, 0.0, 2.25], "volume_change_per_unit_strain": 0.42, "lowest_form": {"direction": ["[1 0 -1]", null, "[1 0 1]"], "mean_distance_from_Zn_to_its_2_nearest_O_Å": [1.99, 1.995, 1.998], "mean_distance_from_an_empty_site_of_Sc_to_its_neighbours_Å": [2.389, 2.396, 2.403]}, "saddle": {"direction": ["[0 1 1]", null, "[1 1 0]"], "mean_distance_from_Zn_to_its_5_nearest_O_Å": [2.071, 2.076, 2.082], "mean_distance_from_an_empty_site_of_Sc_to_its_neighbours_less_any_that_has_left_its_site_Å": [2.281, 2.289, 2.292]}, "barrier_eV": [2.298, 2.328, 2.272]}}, "run_times": ["r²SCAN relaxation and search for lower states of the perfect supercell, in the DFT code (160 atoms): 311 s on 8 vCPUs (AMD EPYC).", "r²SCAN relaxation and search for lower states, in the DFT code (159 atoms): 493 s on 8 vCPUs (AMD EPYC 9755).", "r²SCAN relaxations and searches for lower states under strain of the perfect supercell, in the DFT code, 8 runs (160 atoms): 551 to 1,122 s each on 8 vCPUs (AMD EPYC).", "r²SCAN relaxations and searches for lower states under strain, in the DFT code (159 atoms): 3,175 s on 8 vCPUs (AMD EPYC 9755).", "r²SCAN saddle search and search for lower states, in the DFT code (159 atoms): 1,344 s on 8 vCPUs (AMD EPYC 9755).", "r²SCAN saddle searches and searches for lower states under strain, in the DFT code (159 atoms): 3,382 s on 8 vCPUs (AMD EPYC 9755).", "HSE06 relaxation and search for lower states of the perfect supercell, in the DFT code (160 atoms): 33 s on one H200.", "HSE06 relaxation and search for lower states, in the DFT code (159 atoms): 38 s on one H100.", "HSE06 saddle search and search for lower states, in the DFT code (159 atoms): 39 s on one H100.", "PBEsol relaxation and search for lower states of the perfect supercell, in the DFT code (160 atoms): 114 s on 8 vCPUs (AMD EPYC).", "PBEsol relaxation and search for lower states, in the DFT code (159 atoms): 178 s on 8 vCPUs (AMD EPYC 9755).", "PBEsol saddle search and search for lower states, in the DFT code (159 atoms): 196 s on 8 vCPUs (AMD EPYC 9755)."]}